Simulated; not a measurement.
{"formula": "TiTa3N4", "space_group": "Pm-3m", "property": "pair of antisites", "of": {"defect": "Ta and Ti on each other's sites", "charge": 0}, "method": {"name": "r²SCAN supercell, relaxed in a fixed cell", "program": "dft", "known_error": "It wasn't checked against measurement; in seven tests a larger cell changed it by up to 0.34 eV, and may change it by more where the two atoms aren't neighbours or leave their sites."}, "notes": ["The values leave out spin–orbit coupling."], "structure": {"cell": {"a": 4.361}, "sites": [["Ti", "1a", 0, 0, 0], ["Ta", "3c", 0, 0.5, 0.5], ["N", "1b", 0.5, 0.5, 0.5], ["N", "3d", 0.5, 0, 0]], "relaxed_in": "r²SCAN", "starting_structure": "an ordered model of a disordered alloy, made by putting other elements into a structure from the Materials Project or the Crystallography Open Database and relaxing it with the learned potential PET-OMat"}, "values": {"energy_to_exchange_two_nearby_atoms_eV": null}, "ground_state": {"method": "r²SCAN", "program": "dft", "energy_above_hull_meV_per_atom": 265, "magnetic_order": "none"}, "notes_on_the_results": {"notes": ["Its energy isn't settled. The crystal itself has a lower form, into which the defect lets it relax. With both atoms back on their own sites, the supercell of 72 atoms relaxes to 34 meV per atom under the crystal, or 2.44 eV in all. There N has moved furthest, by 0.27 Å, and to within 0.1 Å the space group is P1. The electrons or holes that it frees crowd the bands of so small a supercell, which can make its energy far too high. In a supercell of 72 atoms that repeats every 9.8 Å, the calculation gave 0.02 eV for the exchange of Ta–Ti (3.08 Å). The swap is set against the supercell relaxed without it, which lies 2.44 eV under the undistorted crystal. A lone swap's energy in this crystal may be very different, so nothing here counts as a value. A learned potential (PET-OMat) finds the crystal itself ready to distort, as DFT does, so DFT started from the undistorted crystal. Other minima weren't looked for, and one may be lower."]}, "run_times": {"this_property": ["The learned potential PET-OMat, relaxations of a supercell with an antisite pair (72 atoms, 1 defect position): 28 s on 16 vCPUs (AMD EPYC).", "r²SCAN relaxation in a fixed cell, 2 runs (72 atoms, 3×3×3 k-mesh): 1.8 min (7 steps) and 2.9 min (10 steps) on 16 vCPUs (AMD EPYC).", "r²SCAN single point, 4 runs (72 atoms): from 1.9 min (3×3×3 k-mesh, spin-polarised) to 4.6 min (6×6×6 k-mesh) on 16 vCPUs (AMD EPYC), summing to 13 min.", "r²SCAN single point, 2 runs (8 atoms): 26 s (243 k-points) and 55 s (1,944 k-points) on 4 vCPUs.", "Together these used 4.9 vCPU-hours.", "Its runs, timed or not, include those on the perfect crystal."]}}